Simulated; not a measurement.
{"formula": "LiNiZnGa", "space_group": "F-43m", "property": "relaxed structure and formation energy", "method": {"name": "r²SCAN", "program": "dft", "known_error": "On alloys and other crystals with few anions or none in our tests, it missed measured formation enthalpies by 0.05 eV per atom and volumes by 1.5% on average. Its competing phases and elements may have used any of our builds. Put on one zero, their energies agreed within 0.13 meV per atom in nine of ten, but about one magnetic run in fifty ended in another state."}, "notes": ["A learned potential took the relaxation's first steps, and DFT finished it. No distortion of lower symmetry was looked for, except any that an order of spins or orbitals brings, so the crystal may be unstable against one.", "The hull is built from a list of measured and predicted phases of these elements, in the same method. Most of those were relaxed by a learned potential and then loosely by DFT, which in a few left the potential's cell as it was.", "In our tests the cohesive energies of 22 transition metals missed by 0.4 eV per atom on average, and a compound carries its elements' errors in proportion.", "The states at the Fermi level are averaged over about 0.1 eV.", "Our list of phases has no other structure of this formula, so none was compared."], "structure": {"cell": {"a": 5.815}, "sites": [["Li", "4a", 0, 0, 0], ["Ni", "4b", 0.5, 0.5, 0.5], ["Zn", "4c", 0.25, 0.25, 0.25], ["Ga", "4d", 0.75, 0.75, 0.75]], "relaxed_in": "r²SCAN", "before_relaxation": {"source": "a calculated one from the Open Quantum Materials Database", "space_group": "F-43m", "cell": {"a": 5.885}, "sites": [["Li", "4a", 0, 0, 0], ["Ni", "4b", 0.5, 0.5, 0.5], ["Zn", "4c", 0.25, 0.25, 0.25], ["Ga", "4d", 0.75, 0.75, 0.75]]}}, "values": {"formation_energy_eV_per_atom": -0.334, "energy_above_hull_meV_per_atom": 3, "cohesive_energy_eV_per_atom": 2.97, "band_gap_eV": 0.0, "states_at_fermi_level_per_eV_per_atom": 0.32, "unenhanced_sommerfeld_coefficient_mJ_per_K2_per_mol_of_atoms": 0.76, "density_g_per_cm3": 6.78, "volume_Å3_per_atom": 12.29, "magnetic_order": "none", "dimensions_of_bonding": 3, "is_polar": false, "nearest_neighbours_Å": {"Li–Ga": 2.52, "Li–Zn": 2.52, "Ni–Zn": 2.52}, "neighbours": {"Li": "4 Zn at 2.52 Å, 4 Ga at 2.52 Å and 6 Ni at 2.91 Å", "Ni": "4 Zn at 2.52 Å, 4 Ga at 2.52 Å and 6 Li at 2.91 Å", "Zn": "4 Li at 2.52 Å, 4 Ni at 2.52 Å and 6 Ga at 2.91 Å", "Ga": "4 Li at 2.52 Å, 4 Ni at 2.52 Å and 6 Zn at 2.91 Å"}, "lowest_mixture_of_other_formulas": [{"formula": "Li3ZnGa2", "space_group": "I4_1/amd", "share_of_atoms": 0.476, "formation_energy_eV_per_atom": -0.36, "structure_is_by_analogy": true}, {"formula": "Ni6Zn5Ga", "space_group": "P2/m", "share_of_atoms": 0.381, "formation_energy_eV_per_atom": -0.286, "structure_is_from": "Alexandria"}, {"formula": "Ni3ZnGa3", "space_group": "Ia-3d", "share_of_atoms": 0.083, "formation_energy_eV_per_atom": -0.393, "structure_is_from": "the Materials Project"}, {"formula": "LiNi2Ga2", "space_group": "P4/mbm", "share_of_atoms": 0.059, "formation_energy_eV_per_atom": -0.403, "structure_is_from": "OQMD"}], "energy_above_that_mixture_meV_per_atom": 3}, "notes_on_the_results": {"notes": ["The formation energy is relative to bcc Li, ferromagnetic fcc Ni, hcp Zn and α-Ga.", "The relaxed crystal is itself among the listed phases, one from OQMD.", "No lower state came from starting with parallel or opposed spins."]}, "run_times": {"relaxation_and_ground_state": ["The learned potential PET-OMat, first guess at the structure, which DFT may not use (4 atoms): 11 s on 4 vCPUs (AMD EPYC).", "r²SCAN single point, 8 runs: from 3 s (4 atoms, 9×9×9 k-mesh, light settings) to 18 s (8 atoms, 432 k-points, spin-polarised, light settings) on 4 vCPUs (Intel Xeon), summing to 67 s.", "r²SCAN relaxation, 2 runs (4 atoms, 4 steps): 9 s (9×9×9 k-mesh) and 10 s (16×16×16 k-mesh) on 4 vCPUs (Intel Xeon).", "r²SCAN single point with band energies (4 atoms, 1,024 k-points, bands at 145 k-points): 11 s on 4 vCPUs (Intel Xeon).", "Together these used 7.2 vCPU-minutes."]}}